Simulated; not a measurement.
{"formula": "C13H18BrClO3", "space_group": "P2_1", "property": "effective masses", "method": {"name": "r²SCAN+rVV10 without spin–orbit coupling or phonons, as the bare bands' conductivity masses, averaged over each edge's carriers at 300 K", "program": "The DFT code and BoltzTraP2 26.3.1"}, "notes": ["A carrier's mass is the harmonic mean over directions.", "The distance to the next band is the least at one k-point, among the states within 0.1 eV of the edge.", "A density-of-states mass gives the effective density of states at 300 K, and can lie under the conductivity mass where a band isn't parabolic.", "Values are capped at 50 mₑ. A heavier mass is only rough, and the interpolation's noise can make it far too light.", "Coordinates of k are in the reciprocal axes of the conventional cell.", "The remaining notes are on the crystal's structure and ground state.", "In a crystal of molecules, the gap in r²SCAN+rVV10 was typically 35 to 45% narrower than by G₀W₀ in our tests."], "caution": "Some of these results are doubtful; see the notes after them.", "values": {"electron_mass_mₑ": 21, "electron_masses_by_direction_mₑ": {"at 4° from [101]": 10, "along b": 31, "at 22° from [10−1]": "over 50"}, "electron_density_of_states_mass_mₑ": 13, "effective_density_of_conduction_states_at_300_K_per_cm3": 1.2e+21, "conduction_bottom_at": "Γ", "distance_to_the_next_conduction_band_eV": 0.0, "hole_mass_mₑ": 19, "hole_masses_by_direction_mₑ": {"along b": 12, "at 24° from [101]": 23, "along [10−1]": 39}, "hole_density_of_states_mass_mₑ": 11, "effective_density_of_valence_states_at_300_K_per_cm3": 9.8e+20, "valence_top_at": "zone-boundary point k = (0.5, 0, −0.5)", "distance_to_the_next_valence_band_eV": 0.0}, "structure": {"cell": {"a": 5.907, "b": 12.077, "c": 9.371, "beta": 90.68}, "sites": [["C", "2a", 0.0098, 0.0079, 0.0095], ["C", "2a", 0.0435, 0.3992, 0.1921], ["C", "2a", 0.1205, 0.491, 0.1294], ["C", "2a", 0.1386, 0.5, 0.8601], ["C", "2a", 0.1405, 0.8522, 0.8947], ["C", "2a", 0.2102, 0.6809, 0.2222], ["C", "2a", 0.2546, 0.1355, 0.1276], ["C", "2a", 0.3041, 0.5674, 0.1771], ["C", "2a", 0.3732, 0.0972, 0.6502], ["C", "2a", 0.4015, 0.7568, 0.2711], ["C", "2a", 0.3933, 0.7044, 0.5338], ["C", "2a", 0.4429, 0.5174, 0.3007], ["C", "2a", 0.4681, 0.2081, 0.6012], ["H", "2a", 0.0353, 0.4871, 0.7645], ["H", "2a", 0.0995, 0.3617, 0.291], ["H", "2a", 0.0903, 0.669, 0.3085], ["H", "2a", 0.119, 0.7195, 0.1339], ["H", "2a", 0.137, 0.1631, 0.2094], ["H", "2a", 0.235, 0.5764, 0.8487], ["H", "2a", 0.2537, 0.4298, 0.8709], ["H", "2a", 0.2515, 0.1109, 0.735], ["H", "2a", 0.2511, 0.6473, 0.5219], ["H", "2a", 0.3353, 0.8378, 0.3014], ["H", "2a", 0.3545, 0.066, 0.1687], ["H", "2a", 0.3316, 0.4982, 0.3896], ["H", "2a", 0.3252, 0.7863, 0.5562], ["H", "2a", 0.3677, 0.2028, 0.099], ["H", "2a", 0.4163, 0.5814, 0.086], ["H", "2a", 0.4795, 0.9396, 0.7324], ["H", "2a", 0.5039, 0.1778, 0.3754], ["H", "2a", 0.5183, 0.7698, 0.1828], ["O", "2a", 0.1357, 0.105, 0.9996], ["O", "2a", 0.1684, 0.9148, 0.014], ["O", "2a", 0.257, 0.7716, 0.873], ["Br", "2a", 0.1903, 0.0237, 0.4985], ["Cl", "2a", 0.229, 0.3026, 0.5654]], "relaxed_in": "r²SCAN+rVV10", "starting_structure": "a measured one from the Crystallography Open Database"}, "ground_state": {"method": "r²SCAN+rVV10", "program": "dft", "energy_above_hull_meV_per_atom": 161, "magnetic_order": "none"}, "notes_on_the_results": {"notes": ["Electrons, whose edge lies at Γ: 10.3 mₑ at 4° from [101], 31.1 along b and 60 at 22° from [10−1], with a harmonic mean of 20.5. Their density-of-states mass, with all bands and valleys, is 13.3 mₑ. At the edge's own wavevector, the next band lies 0.04 eV higher. Among the states within 0.1 eV of the edge, that vertical distance falls to zero.", "The valence band comes within 0.02 eV of its top at Γ too.", "HSE06 puts the valence top at zone-boundary point k = (0.5, 0, 0), so the holes' masses may differ from these."], "on_the_method": {"known_error": "We have no test on crystals of molecules or on bands as narrow as its electrons' and holes', whose masses depend strongly on the functional, and whose real carriers often hop as small polarons."}}, "run_times": {"this_property": ["r²SCAN+rVV10 single point with band energies, 6 runs (72 atoms, 16 k-points): from 17 s (bands at 1 k-point) to 5.0 min (bands at 320 k-points) on 16 vCPUs, summing to 9.9 min.", "BoltzTraP2, band interpolation and Boltzmann transport (72 atoms, 10 bands, 192 irreducible k-points): 4 s on 4 vCPUs (AMD EPYC).", "Together these used 2.7 vCPU-hours."]}}